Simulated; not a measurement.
{"formula": "HgGaSbTe", "space_group": "R3m", "property": "quasiparticle band gap", "method": {"name": "G₀W₀ from HSE06, without phonons or spin–orbit coupling", "program": "dft"}, "notes": ["Spin–orbit coupling on Hg, Sb and Te can narrow the gap by tenths of an eV or more where their p or d states form a band edge, above all a degenerate one.", "The DFT code gives the quasiparticle levels, and our own scripts extrapolate them in plane waves and k-points and interpolate them onto a denser mesh of k-points."], "caution": "Some of these results are doubtful; see the notes after them.", "structure": {"cell": {"a": 4.422, "c": 22.21}, "sites": [["Hg", "3a", 0, 0, 0], ["Ga", "3a", 0, 0, 0.4921], ["Sb", "3a", 0, 0, 0.1227], ["Te", "3a", 0, 0, 0.611]], "relaxed_in": "r²SCAN+rVV10", "starting_structure": "a calculated one, made by putting other elements into a structure from the Materials Project or the Crystallography Open Database and relaxing it with the learned potential PET-OMat"}, "values": {"band_gap_eV": 0.33, "gap_type": "direct", "valence_top_at": "Γ", "conduction_bottom_at": "Γ", "least_direct_gap_eV": 0.33, "numerical_error_eV": 0.06, "quasiparticle_weight_at_valence_top": 0.75, "quasiparticle_weight_at_conduction_bottom": 0.76, "gap_between_the_same_states_in_HSE06_eV": 0.23, "gap_between_the_same_states_with_bare_exchange_eV": 4.5, "band_gap_with_spin_orbit_eV": null}, "ground_state": {"method": "r²SCAN+rVV10", "program": "dft", "energy_above_hull_meV_per_atom": 29, "band_gap_eV": 0.0, "band_gap_with_spin_orbit_eV": 0.0, "magnetic_order": "none"}, "notes_on_the_results": {"notes": ["On 108 k-points, with the screening and the empty bands cut off at 100 eV, G₀W₀'s gap is an unconverged 0.34 eV. Extrapolating the mesh, from 50 and 108 points, changes that by +0.03 eV. Extrapolating the basis, by runs with harder PAW files and cutoffs of up to 400 eV on a coarser mesh, and by a remainder that is fitted to higher cutoffs in small cells, changes it by −0.04 eV. The numerical error is about ±0.06 eV, mostly from the basis.", "A gap as narrow as HSE06's screens too strongly, and one step of GW from it is unreliable.", "The gap with spin–orbit coupling isn't given. The coupling's effect is taken from r²SCAN's band edges, and without a hybrid the crystal has hardly any gap.", "The remaining notes are on the crystal's structure and ground state.", "The ground state's bands, in r²SCAN+rVV10, touch or overlap only slightly, and that functional can close a real gap."], "on_the_method": {"known_error": "We have no test from so narrow a gap in HSE06, and in our tests on six crystals whose gaps in r²SCAN are too narrow to start from, G₀W₀ from HSE06 without spin–orbit coupling was 0.1 to 0.5 eV wider than the measured gap."}}, "run_times": {"this_property": ["G₀W₀@HSE06 quasiparticle energies with their ground state, 2 runs (4 atoms, 317 bands, 100 eV screening cutoff): 7 s (4 k-points) and 42 s (50 k-points) on 4 vCPUs (AMD EPYC).", "G₀W₀@HSE06 quasiparticle energies with their ground state, 4 runs (4 atoms): from 9 s (4 k-points, 642 bands, 165 eV screening cutoff) to 33 s (4 k-points, 2,317 bands, 400 eV screening cutoff) on 16 vCPUs (AMD EPYC), summing to 96 s.", "r²SCAN+rVV10 single point with band energies (4 atoms, 392 k-points, bands at 22 k-points): 9 s on 4 vCPUs (Intel Xeon Platinum 8488C).", "r²SCAN single point, 2 runs (4 atoms): 6 s (75 k-points) and 34 s (1,728 k-points) on 4 vCPUs (AMD EPYC).", "r²SCAN single point with band energies, 2 runs (4 atoms, 392 k-points): 13 s (bands at 3 k-points) and 28 s (bands at 180 k-points) on 4 vCPUs (AMD EPYC).", "r²SCAN single point with band energies (4 atoms, 392 k-points, bands at 663 k-points): 19 s on 16 vCPUs (AMD EPYC).", "Together these used 40 vCPU-minutes."]}}